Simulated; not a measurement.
{"formula": "Sr3ScIrO6", "space_group": "R-3c", "property": "Seebeck coefficient against doping and temperature", "of": {"carriers": "electrons"}, "method": {"name": "Boltzmann equation at a constant relaxation time, on HSE06's bands with spin–orbit coupling, as our own script fitted them to its levels and r²SCAN's", "program": "The DFT code and BoltzTraP2 26.3.1", "known_error": "In our only tests with gaps over 1 eV in r²SCAN, on three oxides and TiCoSb, whose gaps reach 2.2 eV, it fell short of all 14 measured coefficients, typically by a third."}, "notes": ["BoltzTraP2 interpolated the bands from 109 k-points that symmetry leaves distinct, and misses further points near the edges by about 1 meV.", "Each mass is that of one parabolic band with as many electrons and the same conductivity or Seebeck coefficient.", "The values without an axis are for grains of all orientations side by side.", "While one sign of carrier conducts, the coefficient depends on how the relaxation time changes with energy, and not on its length. The second set of values has scattering in proportion to the density of states, which in doped crystals missed measurements by more, nearly always falling short, and sometimes had the wrong sign.", "The highest power factor is sought among the dopings of 10¹⁷ to 10²¹ per cm³ that give the coefficient the carriers' own sign, and leave the Fermi level within 0.5 eV of the gap.", "Doping only moves the Fermi level in the static crystal's bands, which is crude at 10²¹ per cm³. Phonon drag and polarons are left out, and whether the crystal can be so doped or so heated isn't calculated.", "The remaining notes are on the crystal's structure and ground state.", "In our tests on compounds of Rh, Ir, Pd, Pt or Au with oxygen or a halogen, the gap in r²SCAN was typically 30 to 50% narrower than HSE06's, which may itself be too wide.", "With spin–orbit coupling a gap in r²SCAN is usually too narrow, so it needn't be nearer the real one than the gap without."], "caution": "Some of these results are doubtful; see the notes after them.", "values": {"net_doping_per_cm3": [1e+18, 1e+19, 1e+20, 1e+21], "seebeck_coefficient_microvolt_per_K": {"300 K": [-603, -405, -213, -68], "600 K": [-692, -494, -298, -123], "900 K": [-745, -547, -350, -162]}, "seebeck_coefficient_with_scattering_by_density_of_states_microvolt_per_K": {"300 K": [-556, -359, -168, -13], "600 K": [-633, -434, -238, -56], "900 K": [-684, -486, -288, -100]}, "seebeck_coefficient_by_axis_microvolt_per_K": {"a": {"300 K": [-616, -418, -224, -76], "600 K": [-707, -509, -313, -138], "900 K": [-764, -565, -368, -182]}, "c": {"300 K": [-600, -402, -210, -66], "600 K": [-688, -490, -294, -118], "900 K": [-739, -541, -344, -156]}}, "conductivity_over_relaxation_time_1e18_per_ohm_m_s": {"300 K": [0.02, 0.2, 2.0, 16], "600 K": [0.016, 0.16, 1.6, 13], "900 K": [0.012, 0.12, 1.2, 9.9]}, "conductivity_over_relaxation_time_by_axis_1e18_per_ohm_m_s": {"a": {"300 K": [0.0057, 0.057, 0.58, 5.2], "600 K": [0.0051, 0.051, 0.51, 4.4], "900 K": [0.0042, 0.042, 0.41, 3.6]}, "c": {"300 K": [0.049, 0.49, 4.7, 37], "600 K": [0.038, 0.38, 3.7, 29], "900 K": [0.028, 0.28, 2.7, 23]}}, "fermi_level_above_the_conduction_band_bottom_eV": {"300 K": [-0.12, -0.06, 0.01, 0.13], "600 K": [-0.3, -0.18, -0.06, 0.1], "900 K": [-0.51, -0.33, -0.15, 0.06]}, "conductivity_mass_in_electron_masses": {"300 K": [1.4, 1.4, 1.4, 1.8], "600 K": [1.7, 1.7, 1.8, 2.2], "900 K": [2.3, 2.3, 2.4, 2.8]}, "seebeck_mass_in_electron_masses": {"300 K": [2.3, 2.3, 2.3, 2.3], "600 K": [2.3, 2.3, 2.3, 2.3], "900 K": [2.3, 2.3, 2.3, 2.3]}, "highest_power_factor_over_relaxation_time_1e10_W_per_m_K2_s": {"300 K": 9.9, "600 K": 21, "900 K": 27}, "doping_at_that_power_factor_per_cm3": {"300 K": 2e+20, "600 K": 5e+20, "900 K": 8e+20}, "seebeck_coefficient_at_that_power_factor_microvolt_per_K": {"300 K": -147, "600 K": -168, "900 K": -180}, "gap_of_these_bands_eV": 3.82}, "structure": {"cell": {"a": 9.674, "c": 11.141}, "sites": [["Sr", "18e", 0.3692, 0, 0.25], ["Sc", "6a", 0, 0, 0.25], ["Ir", "6b", 0, 0, 0], ["O", "36f", 0.0198, 0.1731, 0.3799]], "relaxed_in": "r²SCAN", "starting_structure": "a guess, made by putting other elements into another crystal's structure, and relaxing or resizing it with learned potentials"}, "ground_state": {"method": "r²SCAN", "program": "dft", "energy_above_hull_meV_per_atom": 0, "magnetic_order": "none"}, "notes_on_the_results": {"notes": ["The bands are r²SCAN's, corrected by a fit to HSE06's own levels at 60 k-points. Near the edges the fit misses a point that is left out of it by about 25 meV, on average.", "The bands have a gap of 3.82 eV, against a gap of 2.71 eV in r²SCAN with spin–orbit coupling.", "Within 0.3 eV of their bottom, the conduction bands have minima at Γ (one valley) and at Γ (one valley, 0.16 eV higher). Near the conduction band's bottom the fit misses one of HSE06's own levels by 117 meV, so a valley there may be only the fit's, and the electrons' masses and coefficients may be well off."]}, "run_times": {"this_property": ["r²SCAN+SOC single point with band energies, 6 runs (22 atoms, 32 k-points): from 13 s (bands at 23 k-points) to 38 s (bands at 73 k-points) on 16 vCPUs, summing to 2.1 min.", "Gaussian-process model of a hybrid's correction to the bands, 5 runs: 1 to 3 s each on 4 vCPUs (AMD EPYC), summing to 10 s.", "HSE06+SOC single point with band energies, 9 runs (22 atoms, 3×3×3 k-mesh, bands at 6 k-points, light settings): 2.0 to 3.8 min each on 32 vCPUs (Intel Xeon), summing to 25 min.", "BoltzTraP2, band interpolation and Boltzmann transport (22 atoms, 15 bands, 109 irreducible k-points): 4 s on 4 vCPUs (AMD EPYC).", "BoltzTraP2, band interpolation and search for valleys (22 atoms, 15 bands, 109 irreducible k-points): 2 s on 4 vCPUs (AMD EPYC).", "Together these used 14 vCPU-hours."]}}